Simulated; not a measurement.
{"formula": "Ti5ZnBi2", "space_group": "I4/mcm", "property": "electric field gradients and quadrupole couplings", "method": {"name": "r²SCAN", "program": "dft", "known_error": "In our tests on 74 crystals, none a known magnet or with a U, 83 quadrupole couplings lay typically 10% from the measured ones, but small ones can be far off, and in four salts with nearly degenerate d orbitals Fe's Mössbauer splittings were mostly 1.6 to 3 times too large."}, "notes": ["The gradients are for atoms at rest. Vzz is the tensor's principal value of largest size. A coupling is the size of eQVzz/h, for the isotope's tabulated quadrupole moment Q (Stone, IAEA, INDC(NDS)-0833, 2021, and for Bi arXiv:2503.19488). A site's number counts its element's sites in the structure's order. The gradients are calculated with harder PAW data than usual, which can change the gradients at elements other than Bi by about a tenth.", "Spin–orbit coupling is left out, which can move the gradients at and beside Bi. In our tests it moved some heavy elements' by next to nothing, and Bi's in Bi₂Se₃ by over half.", "The gradients are those of the magnetic state, whose order, uneven filling of the orbitals or slight distortion can give a site a gradient or an asymmetry that the structure's symmetry forbids. Where it makes a site's atoms differ, the largest is given. An NQR line leaves out the hyperfine field of that order, which would split it."], "caution": "Some of these results are doubtful; see the notes after them.", "values": {"sites": {"Ti1": {"Vzz_1e21_V_per_m2": -2.47, "asymmetry": 0.0, "isotope": "49Ti", "quadrupole_coupling_size_MHz": 14.8, "highest_NQR_line_MHz": 3.16}, "Ti2": {"Vzz_1e21_V_per_m2": 1.71, "asymmetry": 0.81, "isotope": "49Ti", "quadrupole_coupling_size_MHz": 10.2, "highest_NQR_line_MHz": 2.03}, "Zn": {"Vzz_1e21_V_per_m2": 2.77, "asymmetry": 0.0, "isotope": "67Zn", "quadrupole_coupling_size_MHz": 8.16, "highest_NQR_line_MHz": 2.45}, "Bi": {"Vzz_1e21_V_per_m2": 28.5, "asymmetry": 0.85, "Vzz_axis": "along c", "isotope": "209Bi", "quadrupole_coupling_size_MHz": 290, "highest_NQR_line_MHz": 45.4}}}, "structure": {"cell": {"a": 10.652, "c": 5.24}, "sites": [["Ti", "4b", 0, 0.5, 0.25], ["Ti", "16k", 0.0734, 0.2127, 0], ["Zn", "4a", 0, 0, 0.25], ["Bi", "8h", 0.1643, 0.6643, 0]], "relaxed_in": "r²SCAN", "starting_structure": "a guess, made by putting other elements into another crystal's structure, and relaxing or resizing it with learned potentials"}, "ground_state": {"method": "r²SCAN", "program": "dft", "energy_above_hull_meV_per_atom": 12, "magnetic_order": "antiferromagnetic"}, "notes_on_the_results": {"notes": ["By Löwdin's projections, Bi's p orbital along the axis of Vzz holds 1.27 electrons, and the two across it 1.31 each on average. These counts move charge from anions to cations, so they compare only between sites with like neighbours, and to about 0.03 electron. In our tests an imbalance of under 0.2 electron followed the gradient poorly.", "At Ti1, Ti2 and Zn, a coarser mesh of k-points may change the gradient by up to a quarter, or by 0.04 × 10²¹ V/m² where it is small.", "Where the asymmetry is near 1, Vzz's sign and axis say little.", "The remaining notes are on the crystal's structure and ground state.", "Only some starts reach its moments, and DFT often gives such a metal moments that the real one lacks, so this one's may not be real."]}, "run_times": {"this_property": ["r²SCAN single point with electric field gradients, 2 runs (32 atoms, spin-polarised, 800 eV cutoff): 1.8 min (90 k-points) and 2.8 min (160 k-points) on 16 vCPUs (AMD EPYC).", "r²SCAN single point (32 atoms, 160 k-points, spin-polarised): 74 s on 16 vCPUs (AMD EPYC).", "Together these used 93 vCPU-minutes."]}}